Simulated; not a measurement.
{"formula": "C12H6N2O2S2", "space_group": "P2_1/c", "property": "refractive index and optical absorption", "method": {"name": "r²SCAN+rVV10 by independent particles, moved to HSE06's gap, without excitons, local fields, phonons or spin–orbit coupling", "program": "dft", "known_error": "In our tests on three crystals of molecules or rare-gas atoms the refractive index was 6 to 9% too high, partly because their relaxed cells are denser than the measured ones."}, "notes": ["Local fields, which are strong in a molecule or a molecular ion, would lower the index most along its bonds, and can halve the birefringence, though they hardly changed a carbonate's.", "The onsets rest on HSE06's gap, which is too narrow in such crystals, and leave out excitons, which lower a real edge and so take back much of that error, or reverse it. In our two tests, that gap lay 0.3 and 0.4 eV above the measured edge of absorption.", "Coordinates of k are in the reciprocal axes of the conventional cell."], "caution": "The crystal's structure or ground state is in some doubt; see the notes after the results.", "values": {"refractive_index_at_long_wavelengths": 2.23, "electronic_permittivity": 4.97, "refractive_index_at_589_nm": 2.19, "refractive_index_at_589_nm_by_polarisation": {"along b": 1.84, "at 11° from c": 2.25, "at 36° from a": 2.44}, "birefringence_at_long_wavelengths": 0.272, "birefringence_at_589_nm": 0.596, "abbe_number": null, "onset_of_direct_absorption_at_1_per_μm_eV": 1.61, "onset_above_band_gap_eV": 0.0, "onset_of_direct_absorption_at_10_per_μm_eV": 1.61, "direct_absorption_at_589_nm_per_μm": 16, "efficiency_of_an_ideal_solar_cell_0.5_μm_thick_by_direct_absorption_percent": 29.5}, "structure": {"cell": {"a": 8.157, "b": 4.682, "c": 15.422, "beta": 115.28}, "sites": [["C", "4e", 0.0035, 0.0752, 0.3762], ["C", "4e", 0.0419, 0.5855, 0.0393], ["C", "4e", 0.1794, 0.7044, 0.5633], ["C", "4e", 0.212, 0.5925, 0.6529], ["C", "4e", 0.3444, 0.1217, 0.1858], ["C", "4e", 0.4146, 0.1663, 0.1197], ["H", "4e", 0.0995, 0.6807, 0.7533], ["H", "4e", 0.3879, 0.2371, 0.2527], ["H", "4e", 0.4812, 0.6836, 0.8755], ["O", "4e", 0.1151, 0.5837, 0.8665], ["N", "4e", 0.103, 0.7276, 0.6889], ["S", "4e", 0.3176, 0.5436, 0.5193]], "relaxed_in": "r²SCAN+rVV10", "starting_structure": "a measured one from the Crystallography Open Database"}, "ground_state": {"method": "r²SCAN+rVV10", "program": "dft", "energy_above_hull_meV_per_atom": 249, "magnetic_order": "none"}, "notes_on_the_results": {"notes": ["Every transition is moved up by 0.49 eV, which makes the least direct gap 1.61 eV, as in HSE06. That is also its band gap.", "The transition across r²SCAN+rVV10's least direct gap, at a point near k = (0.4, 0.46, 0.16), is weak: its Kane energy 2|p|²/m is 0.49 eV, as a mean over polarisations. That is summed over the 2 transitions within about 0.03 eV of the lowest. The first transition at that point whose mean Kane energy is 1 eV or more lies 1.27 eV higher. But absorption is strong just above that gap, so the transition across the least direct gap doesn't describe the edge.", "Some polarisation reaches 1 per μm at 1.61 eV, and at 2.82 eV all of them do, a spread of 1.21 eV. The first polarisation lies along b and the last perpendicular to the ab plane, 90° apart.", "Up to 9 eV, the mean ε₂, smoothed by 0.1 eV, has 6 peaks, of which the lowest in energy and the most prominent are 5.9 at 1.7 eV, 3.0 at 2.9 eV, 2.5 at 4.2 eV and 4.4 at 5.5 eV.", "Light of 589 nm lies above the direct gap, so the index there is the real part of a complex one, which we haven't tested and which can change fast with the wavelength. The mean index doesn't rise from 656 nm to 486, where it is 1.99 and 1.80, so it has no Abbe number.", "Sunlight (AM1.5G) offers 25.3 mA/cm² above the band gap of 1.61 eV, of which a film 500 nm thick on a mirror, with no reflection at its front, absorbs 24.6. With only the radiative loss of a perfect absorber with that gap, a film's efficiency would be 29.5%.", "The remaining notes are on the crystal's structure and ground state.", "In our tests on crystals of molecules, so narrow a gap in r²SCAN+rVV10 was typically 25 to 40% narrower than HSE06's, which may itself be too narrow."]}, "run_times": {"this_property": ["HSE06 single point with band energies (48 atoms, 30 k-points, bands at 7 k-points): 53 s on 32 vCPUs (Intel Xeon).", "r²SCAN+rVV10 single point with independent-particle optics (48 atoms, 36 k-points, 18-point k-mesh for the optics, 212 bands, k·p interpolation between the k-points): 17 s on 16 vCPUs (AMD EPYC).", "r²SCAN+rVV10 single point with independent-particle optics (48 atoms, 36 k-points, 1 k-point for the optics, 59 empty bands): 15 s on 16 vCPUs (AMD EPYC).", "Together these used 37 vCPU-minutes."]}}